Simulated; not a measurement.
{"formula": "Li2O", "space_group": "Fm-3m", "property": "the gap in a hybrid whose exact exchange follows the crystal's screening at every distance", "method": {"name": "a range-separated dielectric-dependent hybrid, starting from the crystal as relaxed in r²SCAN", "program": "dft", "run_in": "DD-RSH-CAM", "in_general": "DD-RSH-CAM (Chen et al., 2018, Phys. Rev. Materials 2, 073803) has full exact exchange at short range, and at long range a share 1/ε∞, by r²SCAN. Elements beyond Ni bring spin–orbit coupling, except beside some lanthanides. Zero-point motion is omitted. On 37 semiconductors without O or Cu, at measured cells, its mean error was 0.16 eV, and plain HSE06's 0.22. Many oxides' gaps are 0.5 to 1 eV too wide. The DFT code gives the permittivity, the screening and the levels. Our own scripts fit the range, and find the band edges, taking levels between the k-mesh's points from a like hybrid of shorter range."}, "notes": ["The DFT code calculated the crystal as relaxed in r²SCAN, with no atom moved, and made its orbitals self-consistent in the dielectric-dependent hybrid DD-RSH-CAM. Here its share of exact exchange falls from 100% at short range to 36.6% at long range, and the rest is PBE's. The share is half way down when two electrons are 0.35 Å apart.", "The share at long range is the inverse of the electronic permittivity, which by perturbation theory in r²SCAN is 2.74."], "values": {"band_gap_by_DD-RSH-CAM_in_eV": 9.12, "excess_of_the_least_direct_gap_over_the_band_gap_by_DD-RSH-CAM_in_eV": 0.43, "electronic_permittivity_by_r²SCAN": 2.74, "inverse_range_of_the_screening_in_Å⁻¹": 1.35}, "structure": {"cell": {"a": 4.573}, "sites": [["Li", "8c", 0.25, 0.25, 0.25], ["O", "4a", 0, 0, 0]], "relaxed_in": "r²SCAN", "starting_structure": "a measured one from the Crystallography Open Database"}, "notes_on_the_results": {"notes": ["The inverse range, μ = 1.35 Å⁻¹, is fitted to the screening, as calculated at 112 wavevectors in the random-phase approximation on r²SCAN's bands.", "Band gap in DD-RSH-CAM, without spin–orbit coupling: 9.12 eV, indirect, from Γ to X. The least direct gap is 9.55 eV, at Γ."]}, "run_times": {"this_calculation": ["r²SCAN DFPT permittivity and Born charges with their ground state (3 atoms, 7×7×7 k-mesh): 1 s on 4 vCPUs (AMD EPYC).", "RPA@r²SCAN dielectric matrix at one q-point with its ground state (3 atoms, 16 k-points, 215 empty bands, 150 eV screening cutoff): 3 s on 4 vCPUs (Intel Xeon).", "DD-RSH-CAM single point (3 atoms, 6×6×6 k-mesh): 7 s on 16 vCPUs (Intel Xeon).", "DD-RSH-CAM's screened stand-in single point with band energies (3 atoms, 6×6×6 k-mesh, bands at 1 k-point): 3 s on 16 vCPUs (Intel Xeon).", "Together these used 2.9 vCPU-minutes."]}}